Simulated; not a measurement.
{"formula": "Sr4Ru4O11", "space_group": "P1", "property": "plasma frequency and Fermi velocity", "method": {"name": "r²SCAN", "program": "The DFT code and BoltzTraP2 26.3.1", "known_error": "In our tests on 28 metals, its plasma frequencies missed the measured ones by 13% in the median and were mostly too high, most of all in the magnets Fe and FeSn, at 1.7 and 2.6 times the measured."}, "notes": ["BoltzTraP2 interpolated the bands from 9220 irreducible k-points. The sums over the Fermi surface are at 300 K, without spin–orbit coupling. The plasma frequency is Drude's, unscreened. All electrons are taken to have one mean free path λ, which isn't calculated. Correlations that make electrons heavier are left out.", "These are the figures of the magnetic order that is given, and can change much with that order.", "The remaining notes are on the crystal's structure and ground state.", "Without a U, r²SCAN can turn an insulating oxide or halide with moments into a metal.", "r²SCAN can give a metal moments that are too large, or that the real one lacks, and can choose the wrong order."], "caution": "Some of these results are doubtful; see the notes after them.", "values": {"plasma_frequency_eV": 1.92, "rms_fermi_velocity_1e5_m_per_s": 3.2, "resistivity_times_mean_free_path_1e-16_ohm_m2": 46.1, "lowest_plasma_frequency_eV": 1.02, "highest_plasma_frequency_eV": 2.31, "resistivity_times_mean_free_path_along_best_axis_1e-16_ohm_m2": 34.9, "resistivity_times_mean_free_path_along_worst_axis_1e-16_ohm_m2": 119, "spin_polarisation_of_current_percent": -100}, "structure": {"cell": {"a": 5.564, "b": 5.57, "c": 7.833, "alpha": 90.31, "beta": 89.63, "gamma": 90.47}, "sites": [["Sr", "1a", 0, 0, 0], ["Sr", "1a", 0.0138, -0.0119, 0.498], ["Sr", "1a", 0.4761, 0.4753, 1.0025], ["Sr", "1a", 0.4897, 0.4635, 0.4961], ["Ru", "1a", -0.0152, 0.4887, 0.749], ["Ru", "1a", -0.0143, 0.4842, 0.249], ["Ru", "1a", 0.4969, 0.973, 0.2493], ["Ru", "1a", 0.5064, 0.9667, 0.7492], ["O", "1a", -0.0589, 0.456, 0.9945], ["O", "1a", 0.2116, 0.7582, 0.2155], ["O", "1a", 0.24, 0.736, 0.7885], ["O", "1a", 0.2686, 0.2562, 0.2507], ["O", "1a", 0.2418, 0.2404, 0.7477], ["O", "1a", 0.4692, 0.9271, 0.5036], ["O", "1a", 0.542, 0.0052, 0.9952], ["O", "1a", 0.7027, 0.69, 0.2473], ["O", "1a", 0.7473, 0.2226, 0.7098], ["O", "1a", 0.7705, 0.1983, 0.2827], ["O", "1a", 1.0118, 0.5334, 0.5034]], "relaxed_in": "r²SCAN", "starting_structure": "a calculated one from the Open Quantum Materials Database"}, "ground_state": {"method": "r²SCAN", "program": "dft", "energy_above_hull_meV_per_atom": 98, "magnetic_order": "ferromagnetic"}, "notes_on_the_results": {"notes": ["The plasma frequency is 2.31 eV at 41° from the normal to the bc plane, 2.16 at 41° from b and 1.02 along c, with a root mean square of 1.92.", "The resistivity times λ is 34.9 × 10⁻¹⁶ Ω m² at 22° from a, 35.8 at 22° from the normal to the ac plane and 119 along c, with a harmonic mean of 46.1.", "The mean plasma frequency is 0.02 eV for the majority spin and 1.92 eV for the minority spin, which add in squares. In these sums the two spins have 0.00 and 0.18 states per eV and atom. With one relaxation time, the current's spin polarisation is 100%, in favour of the minority spin.", "These figures aren't quite converged: between the two densest k-meshes that were used, the lowest, the middle and the highest plasma frequency differ by 0.00, 0.17 and 0.07 eV, and their root mean square by 5%.", "The remaining notes are on the crystal's structure and ground state.", "The crystal's relaxation moved far from the starting structure.", "The crystal's structure is within 0.1 Å of space group C2.", "Another structure of this formula, one built by analogy with a form of Sr₄Fe₄O₁₁, in space group Cmmm, lies 8 meV per atom below the crystal.", "The ground state leaves out spin–orbit coupling, which is strong on Ru, and can change or remove the moments, and with them the order and any gap."]}, "run_times": {"this_property": ["r²SCAN single point with band energies, 35 runs (19 atoms, 400 k-points, spin-polarised): from 95 s (bands at 467 k-points) to 3.2 min (bands at 485 k-points) on 16 vCPUs (AMD EPYC), summing to 90 min.", "BoltzTraP2, band interpolation and Boltzmann transport, 3 runs (19 atoms, 13 bands): from 4 s (148 irreducible k-points) to 11 s (1,156 irreducible k-points) on 4 vCPUs (AMD EPYC), summing to 20 s.", "BoltzTraP2, band interpolation and Boltzmann transport, 2 runs (19 atoms, 13 bands): 23 s (3,266 irreducible k-points) and 3.0 min (9,220 irreducible k-points) on 32 vCPUs (AMD EPYC).", "Together these used 26 vCPU-hours."]}}